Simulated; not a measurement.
{"formula": "La3Ru2Ag", "space_group": "P4/mmm", "property": "plasma frequency and Fermi velocity", "method": {"name": "r²SCAN", "program": "The DFT code and BoltzTraP2 26.3.1", "known_error": "In our tests on 28 metals, its plasma frequencies missed the measured ones by 13% in the median and were mostly too high, most of all in the magnets Fe and FeSn, at 1.7 and 2.6 times the measured."}, "notes": ["BoltzTraP2 interpolated the bands from 889 irreducible k-points. The sums over the Fermi surface are at 300 K, without spin–orbit coupling. The plasma frequency is Drude's, unscreened. All electrons are taken to have one mean free path λ, which isn't calculated. Correlations that make electrons heavier are left out."], "structure": {"cell": {"a": 3.529, "c": 11.628}, "sites": [["La", "1a", 0, 0, 0], ["La", "2g", 0, 0, 0.307], ["Ru", "2h", 0.5, 0.5, 0.1632], ["Ag", "1d", 0.5, 0.5, 0.5]], "relaxed_in": "r²SCAN", "starting_structure": "a calculated one from the Alexandria database"}, "values": {"plasma_frequency_eV": 3.71, "rms_fermi_velocity_1e5_m_per_s": 5.62, "resistivity_times_mean_free_path_1e-16_ohm_m2": 21.0, "lowest_plasma_frequency_eV": 3.14, "highest_plasma_frequency_eV": 3.97, "resistivity_times_mean_free_path_along_best_axis_1e-16_ohm_m2": 18.7, "resistivity_times_mean_free_path_along_worst_axis_1e-16_ohm_m2": 28.0}, "ground_state": {"method": "r²SCAN", "program": "dft", "energy_above_hull_meV_per_atom": 58, "magnetic_order": "none"}, "notes_on_the_results": {"notes": ["The plasma frequency is 3.97 eV in the ab plane and 3.14 along c, with a root mean square of 3.71. On their own k-mesh, these sums have 0.40 states per eV and atom at the Fermi level.", "The resistivity times λ is 18.7 × 10⁻¹⁶ Ω m² in the ab plane and 28.0 along c, with a harmonic mean of 21.0."]}, "run_times": {"this_property": ["r²SCAN single point with band energies, 2 runs (6 atoms, 324 k-points): 16 s (bands at 63 k-points) and 17 s (bands at 140 k-points) on 4 vCPUs (AMD EPYC).", "r²SCAN single point with band energies, 5 runs (6 atoms, 324 k-points): from 11 s (bands at 320 k-points) to 18 s (bands at 889 k-points) on 16 vCPUs (AMD EPYC), summing to 63 s.", "BoltzTraP2, band interpolation and Boltzmann transport, 4 runs (6 atoms): from 6 s (5 bands, 63 irreducible k-points) to 11 s (7 bands, 889 irreducible k-points) on 4 vCPUs (AMD EPYC), summing to 30 s.", "Together these used 21 vCPU-minutes."]}}